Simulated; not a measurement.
{"formula": "ZnBe2Cl6", "space_group": "C2/c", "property": "relaxed structure and formation energy", "method": {"name": "r²SCAN", "program": "dft", "known_error": "On oxides and halides in our tests, it missed measured formation enthalpies by 0.07 eV per atom and volumes by 1% on average. Its competing phases and elements may have used any of our builds. Put on one zero, their energies agreed within 0.13 meV per atom in nine of ten, but about one magnetic run in fifty ended in another state."}, "notes": ["The hull is built from a list of measured and predicted phases of these elements, in the same method. Most of those were relaxed by a learned potential and then loosely by DFT, which in a few left the potential's cell as it was.", "A label such as Cl1 counts that element's sites, in the structure's order.", "The formation energy is relative to hcp Zn, hcp Be and Cl₂ molecules.", "Our list of phases has no other structure of this formula, so none was compared.", "The gap of a halide in r²SCAN is typically 25 to 35% too narrow, by our tests."], "values": {"formation_energy_eV_per_atom": -1.545, "energy_above_hull_meV_per_atom": 15, "cohesive_energy_eV_per_atom": 3.42, "band_gap_eV": 5.62, "gap_is_direct": false, "least_direct_gap_eV": 5.69, "density_g_per_cm3": 2.4, "volume_Å3_per_atom": 22.8, "magnetic_order": "none", "dimensions_of_bonding": 3, "is_polar": false, "nearest_neighbours_Å": {"Be–Cl": 2.02, "Zn–Cl": 2.27}, "neighbours": {"Zn": "4 Cl (2 at 2.27 and 2 at 2.29 Å) [ZnCl₄ tetrahedron, angles 103 to 120°]", "Be": "4 Cl (1 at 2.02, 2 at 2.03 and 1 at 2.06 Å) [BeCl₄ tetrahedron, angles 106 to 116°]", "Cl1": "1 Be at 2.02 Å and 1 Zn at 2.29 Å", "Cl2": "1 Be at 2.03 Å and 1 Zn at 2.27 Å", "Cl3": "2 Be at 2.03 and 2.06 Å (117° apart)"}, "shortest_distances_of_other_pairs_Å": {"Be–Be": 3.49, "Zn–Be": 3.68}, "lowest_mixture_of_other_formulas": [{"formula": "ZnBeCl4", "space_group": "I-4", "share_of_atoms": 0.667, "formation_energy_eV_per_atom": -1.514, "structure_is_from": "our own calculations"}, {"formula": "BeCl2", "space_group": "I4_1/acd", "share_of_atoms": 0.333, "formation_energy_eV_per_atom": -1.651, "structure_is_from": "the Materials Project"}], "energy_above_that_mixture_meV_per_atom": 15}, "structure": {"cell": {"a": 12.336, "b": 12.627, "c": 5.787, "beta": 114.39}, "sites": [["Zn", "4e", 0, 0.2137, 0.25], ["Be", "8f", 0.2205, 0.4226, 0.331], ["Cl", "8f", 0.1064, 0.1064, 0.587], ["Cl", "8f", 0.12, 0.3034, 0.109], ["Cl", "8f", 0.1791, 0.4367, 0.6348]], "relaxed_in": "r²SCAN", "before_relaxation": {"source": "a calculated one from the Alexandria database", "space_group": "C2/c", "cell": {"a": 12.522, "b": 12.988, "c": 5.892, "beta": 114.82}, "sites": [["Zn", "4e", 0, 0.222, 0.25], ["Be", "8f", 0.2285, 0.4237, 0.3405], ["Cl", "8f", 0.103, 0.1145, 0.5846], ["Cl", "8f", 0.119, 0.3132, 0.115], ["Cl", "8f", 0.1941, 0.4388, 0.6484]]}}, "notes_on_the_results": {"notes": ["DFT reaches this structure both by itself and after a learned potential has taken the relaxation's first steps. No distortion of lower symmetry was looked for, except any that an order of spins or orbitals brings, so the crystal may be unstable against one.", "Through its 4 Cl, Zn shares corners with 4 Be. Through its 4 Cl, Be shares corners with 2 Zn and 2 Be (Be–Cl–Be 117°).", "No moments survive from a start with parallel spins.", "The band gap is indirect, from a point near k = (0.61, 0.06, −0.19) to Γ. The least direct gap lies at Γ. Here k is in the reciprocal axes of the conventional cell."]}, "run_times": {"relaxation_and_ground_state": ["The learned potential PET-MAD, first guess at the structure, which DFT may not use (18 atoms): 12 s on 4 vCPUs (Intel Xeon).", "r²SCAN single point, 2 runs (18 atoms, 24 k-points, spin-polarised): 38 to 41 s each on 4 vCPUs (Intel Xeon).", "r²SCAN single point (18 atoms, 90 k-points): 7 s on 16 vCPUs (Intel Xeon).", "r²SCAN relaxation, 2 runs (18 atoms, 6 steps): 10 s (18 k-points) and 11 s (24 k-points) on 16 vCPUs (Intel Xeon).", "r²SCAN single point with band energies (18 atoms, 24 k-points, bands at 65 k-points): 17 s on 16 vCPUs (Intel Xeon).", "r²SCAN single point with band energies (18 atoms, 24 k-points, bands at 20 k-points): 30 s on 4 vCPUs (Intel Xeon).", "Together these used 20 vCPU-minutes."]}}